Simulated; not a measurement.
{"formula": "CaLaMg17", "space_group": "R3m", "property": "plasma frequency and Fermi velocity", "method": {"name": "r²SCAN", "program": "The DFT code and BoltzTraP2 26.3.1", "known_error": "In our tests on 28 metals, its plasma frequencies missed the measured ones by 13% in the median and were mostly too high, most of all in the magnets Fe and FeSn, at 1.7 and 2.6 times the measured."}, "notes": ["BoltzTraP2 interpolated the bands from 1008 irreducible k-points. The sums over the Fermi surface are at 300 K, without spin–orbit coupling. The plasma frequency is Drude's, unscreened. All electrons are taken to have one mean free path λ, which isn't calculated. Correlations that make electrons heavier are left out."], "values": {"plasma_frequency_eV": 3.09, "rms_fermi_velocity_1e5_m_per_s": 4.73, "resistivity_times_mean_free_path_1e-16_ohm_m2": 25.8, "lowest_plasma_frequency_eV": 3.06, "highest_plasma_frequency_eV": 3.14, "resistivity_times_mean_free_path_along_best_axis_1e-16_ohm_m2": 25.2, "resistivity_times_mean_free_path_along_worst_axis_1e-16_ohm_m2": 26.1}, "structure": {"cell": {"a": 10.348, "c": 15.27}, "sites": [["Ca", "3a", 0, 0, 0.0009], ["La", "3a", 0, 0, 0.3308], ["Mg", "3a", 0, 0, 0.5658], ["Mg", "3a", 0, 0, 0.764], ["Mg", "9b", 0.1635, 0.8365, 0.1512], ["Mg", "9b", 0.1642, 0.8358, 0.4962], ["Mg", "9b", 0.1687, 0.8313, 0.8463], ["Mg", "18c", 0.0004, 0.2997, 0.6646]], "relaxed_in": "r²SCAN", "starting_structure": "a calculated one from the Alexandria database"}, "ground_state": {"method": "r²SCAN", "program": "dft", "energy_above_hull_meV_per_atom": 8, "magnetic_order": "none"}, "notes_on_the_results": {"notes": ["The plasma frequency is 3.06 eV in the ab plane and 3.14 along c, with a root mean square of 3.09. On their own k-mesh, these sums have 0.41 states per eV and atom at the Fermi level.", "The resistivity times λ is 26.1 × 10⁻¹⁶ Ω m² in the ab plane and 25.2 along c, with a harmonic mean of 25.8."]}, "run_times": {"this_property": ["r²SCAN single point with band energies, 9 runs (19 atoms, 108 k-points): from 15 s (bands at 26 k-points) to 2.0 min (bands at 1,008 k-points) on 16 vCPUs (AMD EPYC), summing to 8.9 min.", "BoltzTraP2, band interpolation and Boltzmann transport, 5 runs (19 atoms, 6 bands): from 3 s (26 irreducible k-points) to 11 s (1,008 irreducible k-points) on 4 vCPUs, summing to 23 s.", "Together these used 2.4 vCPU-hours."]}}